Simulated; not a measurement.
{"formula": "LiCa2CoH6", "space_group": "Fm-3m", "property": "magnetic ordering temperature, exchange couplings and magnons", "method": {"name": "r²SCAN linear response, with a classical Monte Carlo", "program": "The DFT code and UppASD 6.0.2", "known_error": "On insulators it came within a fifth of the measured ordering temperature for 10 of 16 in our first test, but within a quarter for only 3 of 11 in a second, where it gave 0.5 to 5 times the measured one."}, "notes": ["The spins are turned slightly, with all the electrons free to relax, and the energy is mapped on E = −Σ J e·e over pairs of unit vectors, so a positive J favours parallel spins.", "The response is on a k-mesh of 75 points, with 412 empty bands and a smearing of 0.05 eV.", "The Curie–Weiss temperature is much rougher than an ordering temperature, and can have the wrong sign where couplings compete.", "A coupling's neighbours are the number of such pairs that an atom of its first site has, on average.", "With the same couplings, quantum spins S would have mean-field and Curie–Weiss temperatures (S + 1)/S times as large as these classical ones.", "The remaining notes are on the crystal's structure and ground state.", "r²SCAN can choose the wrong magnetic order, or give one to a crystal that really has none."], "caution": "Some of these results are doubtful; see the notes after them.", "structure": {"cell": {"a": 7.151}, "sites": [["Li", "4a", 0, 0, 0], ["Ca", "8c", 0.25, 0.25, 0.25], ["Co", "4b", 0.5, 0.5, 0.5], ["H", "24e", 0.2607, 0, 0]], "relaxed_in": "r²SCAN", "starting_structure": "a calculated one from the Open Quantum Materials Database"}, "values": {"neel_temperature_K": 40, "mean_field_temperature_K": 101, "curie_weiss_temperature_K": -330, "model_keeps_the_order": true, "magnon_bandwidth_meV": 40, "mean_spins_with_what_they_induce_μB": {"Co": 1.89}, "chief_couplings": [{"pair": "Co–Co", "distance_Å": 5.06, "neighbours": 12, "spins": "67% opposed", "J_meV": -6.77}, {"pair": "Co–Co", "distance_Å": 7.15, "neighbours": 6, "spins": "33% opposed", "J_meV": -0.77}, {"pair": "Co–Co", "distance_Å": 8.76, "neighbours": 8, "spins": "opposed", "J_meV": 0.09}, {"pair": "Co–Co", "distance_Å": 8.76, "neighbours": 16, "spins": "parallel", "J_meV": 0.04}]}, "ground_state": {"method": "r²SCAN", "program": "dft", "energy_above_hull_meV_per_atom": 0, "magnetic_order": "antiferromagnetic"}, "notes_on_the_results": {"notes": ["In this calculation it is an insulator.", "All of one atom's couplings add up to: Co +27.9 meV. In such a sum each counts as positive where it favours this order. The model fades them out between 7 and 14 Å, and each sum is of the faded ones, though the chief couplings are given whole. Pairs that the crystal's symmetry relates have different couplings in this order, which no Heisenberg model on a rigid lattice would give. The couplings are therefore averaged for all but the magnons, and then add up to: Co +26.1 meV. In the model, parallel spins lie 56 meV per spin above this order, with the structure held.", "This order isn't quite stable in the model, but cooling it in UppASD finds nothing that is lower by a thousandth of its energy.", "Couplings that oppose this order cancel 54% of those that favour it. The Monte Carlo's figure is sensitive to errors in that share.", "The magnons are from linear spin-wave theory without anisotropy, and a softer mode lies below the long waves, so no speed is given for them.", "In our tests this response put near neighbours' couplings up to about 4 meV too far in favour of the order that it started from. With couplings as weak as these, that can decide whether the order is stable, and raise its temperature and its magnons' energies and speeds.", "The remaining notes are on the crystal's structure and ground state.", "Without a U, the gap in r²SCAN of a compound with moments on an open d shell can be several times too narrow."]}, "run_times": {"this_property": ["r²SCAN single point (40 atoms, 75 k-points, spin-polarised, light settings): 9 s on 16 vCPUs (Intel Xeon).", "r²SCAN single point with exchange couplings (40 atoms, 75 k-points, spin-polarised): 2.9 min on 16 vCPUs (AMD EPYC).", "UppASD, classical Heisenberg Monte Carlo temperature scan with the model's ground state and spin waves (4 spins and 268 couplings per cell, supercells of some thousands of spins): 23 s on 16 vCPUs (Intel Xeon).", "Together these used 55 vCPU-minutes."]}}